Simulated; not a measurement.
{"series": "Knocking atoms off a rearranged form of fluorinated monoclinic HfO₂(-111), with F, then modified (O replaced by 2 F: 2 in the cell, or 1.5 per nm²), along the normal", "what_changes": "the kicked atoms", "about": "These values are gathered from the members' own records, and the series may have further members that aren't given here. A pair of members is compared in the methods that have both. The methods disagree on it if two put it in opposite orders, each by more than any stated margin, and it's otherwise too close to tell if one is within that margin. Signs are counted likewise. A percentage is null where the mean size is within the margin. Agreement between methods doesn't show that they're right.", "quantities": [{"quantity": "the least kick that takes it off, in eV", "methods_and_checks": ["Molecular dynamics in r²SCAN in VASP, on few k-points, with each threshold found to within 3%. Where surfaces are compared, each has one site, chosen for its few bonds to the host, and beside a foreign atom if any is. It needn't be the easiest site. A group's atoms all get the same velocity, and the threshold for a recoil of just one of them could be quite different. A sample was searched again in other functionals. Three thresholds in r²SCAN were checked against electron-beam damage. A threshold's largest part is the energy to free an atom, which was checked by 24 elements' cohesive energies, without zero-point or spin–orbit terms. In r²SCAN those are a mean of 0.36 eV (6%) off, and the differences between elements 0.51 eV (25%), of which 94% have the right sign. The three thresholds meet the marks that were set beforehand, and those differences miss theirs, of 20%. Neither check has a surface of this sort, so it's unchecked."], "members": [{"member": "HfF from atom 100, with 7 bonds to F, Hf and O", "note": "HfF₂O leaves. It probably has to squeeze past another atom. Its own record lists doubts.", "r²SCAN": 22.6}, {"member": "HfF₅ from atom 101, with 8 bonds to F, Hf and O", "note": "HfF₄ leaves. After a weaker kick it comes back while moving fast sideways, and might then bounce off. Its own record lists doubts.", "r²SCAN": 13.3}]}, {"quantity": "the frozen removal energy, in eV", "methods_and_checks": ["In VASP, on few k-points. The energy to take the kicked atoms far away with every atom frozen, theirs and the slab's, as single points on the r²SCAN structure. The slab and the free atoms are each neutral, and each the lowest that a few starting spins led to. The other methods start from r²SCAN's electronic states, and only rVV10 has long-range dispersion. Nothing relaxes, so it's more than a desorption energy. It can't be measured."], "members": [{"member": "HfF from atom 100, with 7 bonds to F, Hf and O", "note": "Its own record lists doubts.", "r²SCAN": 21.71, "r²SCAN+rVV10": 22.15, "PBEsol": 21.51, "RPBE": 18.9, "HSE06": 21.38}, {"member": "HfF₅ from atom 101, with 8 bonds to F, Hf and O", "note": "Its own record lists doubts.", "r²SCAN": 15.29, "r²SCAN+rVV10": 15.94, "PBEsol": 14.26, "RPBE": 11.76, "HSE06": 15.22}], "agreement": {"margin": 0.1, "all methods": {"on_each_member's_sign": {"agree": 2, "disagree": 0}, "on_each_pair's_order": {"agree": 1, "disagree": 0}}, "r²SCAN+rVV10 against r²SCAN": {"on_each_member's_sign": {"agree": 2, "disagree": 0}, "on_each_pair's_order": {"agree": 1, "disagree": 0}, "mean_difference": 0.545, "mean_absolute_difference_as_percent_of_the_mean_size": 2.9, "mean_absolute_difference_in_changes_between_members_as_percent_of_their_mean_size": 3.3}, "PBEsol against r²SCAN": {"on_each_member's_sign": {"agree": 2, "disagree": 0}, "on_each_pair's_order": {"agree": 1, "disagree": 0}, "mean_difference": -0.615, "mean_absolute_difference_as_percent_of_the_mean_size": 3.3, "mean_absolute_difference_in_changes_between_members_as_percent_of_their_mean_size": 12.9}, "RPBE against r²SCAN": {"on_each_member's_sign": {"agree": 2, "disagree": 0}, "on_each_pair's_order": {"agree": 1, "disagree": 0}, "mean_difference": -3.17, "mean_absolute_difference_as_percent_of_the_mean_size": 17.1, "mean_absolute_difference_in_changes_between_members_as_percent_of_their_mean_size": 11.2}, "HSE06 against r²SCAN": {"on_each_member's_sign": {"agree": 2, "disagree": 0}, "on_each_pair's_order": {"agree": 1, "disagree": 0}, "mean_difference": -0.2, "mean_absolute_difference_as_percent_of_the_mean_size": 1.1, "mean_absolute_difference_in_changes_between_members_as_percent_of_their_mean_size": 4.0}}}]}